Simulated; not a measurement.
{"formula": "PbPa2MoO8", "space_group": "Cmmm", "property": "electric field gradients and quadrupole couplings", "method": {"name": "r²SCAN", "program": "dft", "known_error": "In our tests on 74 crystals, none a known magnet or with a U, 83 quadrupole couplings lay typically 10% from the measured ones, but small ones can be far off, and in four salts with nearly degenerate d orbitals Fe's Mössbauer splittings were mostly 1.6 to 3 times too large."}, "notes": ["The gradients are for atoms at rest. Vzz is the tensor's principal value of largest size. A coupling is the size of eQVzz/h, for the isotope's tabulated quadrupole moment Q (Stone, IAEA, INDC(NDS)-0833, 2021). A site's number counts its element's sites in the structure's order.", "Spin–orbit coupling is left out, which can move the gradients at and beside Pb and Pa. In our tests it moved some heavy elements' by next to nothing, and Bi's in Bi₂Se₃ by over half.", "We haven't compared a gradient at Pb with measurement, so the known error doesn't cover it.", "The gradients are those of the magnetic state, whose order, uneven filling of the orbitals or slight distortion can give a site a gradient or an asymmetry that the structure's symmetry forbids. Where it makes a site's atoms differ, the largest is given. An NQR line leaves out the hyperfine field of that order, which would split it.", "The remaining notes are on the crystal's structure and ground state.", "Few compounds of Pa have been made, so a missing competing phase is likelier than usual.", "r²SCAN can choose the wrong magnetic order, or give one to a crystal that really has none."], "caution": "Some of these results are doubtful; see the notes after them.", "values": {"sites": {"Pb": {"Vzz_1e21_V_per_m2": 20.0, "asymmetry": 0.77}, "Pa": {"Vzz_1e21_V_per_m2": null}, "Mo": {"Vzz_1e21_V_per_m2": 1.99, "asymmetry": 0.91, "isotope": "95Mo", "quadrupole_coupling_size_MHz": 1.06, "highest_NQR_line_MHz": 0.284}, "O1": {"Vzz_1e21_V_per_m2": 0.4, "asymmetry": 0.68, "Vzz_axis": "along b (along its bonds to O and Pb)", "isotope": "17O", "quadrupole_coupling_size_MHz": 0.248, "highest_NQR_line_MHz": 0.069}, "O2": {"Vzz_1e21_V_per_m2": 5.1, "asymmetry": 0.7, "Vzz_axis": "along b (towards a neighbouring Mo)", "isotope": "17O", "quadrupole_coupling_size_MHz": 3.16, "highest_NQR_line_MHz": 0.878}, "O3": {"Vzz_1e21_V_per_m2": -2.89, "asymmetry": 0.27, "Vzz_axis": "along b", "isotope": "17O", "quadrupole_coupling_size_MHz": 1.79, "highest_NQR_line_MHz": 0.529}}}, "structure": {"cell": {"a": 7.009, "b": 7.196, "c": 7.122}, "sites": [["Pb", "2a", 0, 0, 0], ["Pa", "4l", 0, 0.5, 0.2561], ["Mo", "2d", 0, 0, 0.5], ["O", "4i", 0, 0.3292, 0], ["O", "4j", 0, 0.3032, 0.5], ["O", "8o", 0.1961, 0, 0.2949]], "relaxed_in": "r²SCAN", "starting_structure": "a calculated one from the Alexandria database"}, "ground_state": {"method": "r²SCAN", "program": "dft", "energy_above_hull_meV_per_atom": 168, "magnetic_order": "antiferromagnetic"}, "notes_on_the_results": {"notes": ["In 10²¹ V/m², Vzz comes out as +61.2 (asymmetry 0.58) at Pa. That isn't given as a value, since the f shell may be partly filled, and this calculation can't be relied on for which of its orbitals are filled.", "By Löwdin's projections, O1's p orbital along the axis of Vzz holds 1.58 electrons, and the two across it 1.62 each on average; O2's p orbital along the axis of Vzz holds 1.54 electrons, and the two across it 1.64 each on average; O3's p orbital along the axis of Vzz holds 1.68 electrons, and the two across it 1.58 each on average. These counts move charge from anions to cations, so they compare only between sites with like neighbours, and to about 0.03 electron. In our tests an imbalance of under 0.2 electron followed the gradient poorly.", "Where the asymmetry is near 1, Vzz's sign and axis say little.", "The remaining notes are on the crystal's structure and ground state.", "Without a U, the gap in r²SCAN of a compound with moments on an open d shell can be several times too narrow."]}, "run_times": {"this_property": ["r²SCAN single point with electric field gradients (24 atoms, 128 k-points, spin-polarised): 27 s on 16 vCPUs (Intel Xeon).", "r²SCAN single point (24 atoms, 128 k-points, spin-polarised): 57 s on 16 vCPUs (Intel Xeon).", "Together these used 22 vCPU-minutes."]}}